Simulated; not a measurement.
{"formula": "La6Co2Ga", "space_group": "Immm", "property": "relaxed structure and formation energy", "method": {"name": "r²SCAN", "program": "dft", "known_error": "On alloys and other crystals with few anions or none in our tests, it missed measured formation enthalpies by 0.05 eV per atom and volumes by 1.5% on average. Its competing phases and elements may have used any of our builds. Put on one zero, their energies agreed within 0.13 meV per atom in nine of ten, but about one magnetic run in fifty ended in another state."}, "notes": ["A learned potential took the relaxation's first steps, and DFT finished it. No distortion of lower symmetry was looked for, except any that an order of spins or orbitals brings, so the crystal may be unstable against one.", "The hull is built from a list of measured and predicted phases of these elements, in the same method. Most of those were relaxed by a learned potential and then loosely by DFT, which in a few left the potential's cell as it was.", "In our tests the cohesive energies of 22 transition metals missed by 0.4 eV per atom on average, and a compound carries its elements' errors in proportion.", "The states at the Fermi level are averaged over about 0.1 eV.", "A label such as La1 counts that element's sites, in the structure's order.", "The formation energy is relative to double hcp La, ferromagnetic fcc Co (lower in r²SCAN than its usual form) and α-Ga.", "Our list of phases has no other structure of this formula, so none was compared.", "r²SCAN puts the magnetic metals Cr, Fe and Co too low in energy beside many of their compounds, so one that has been made can seem unstable, most of all where that element is among its competing phases. In our tests, the formation energies of CoSb, Co₂P, Zr₂Co, HfCo₂, FeGe, FeSi and Cr₃Si lay about 0.1 to 0.2 eV per atom above measured ones, but those of Pt's alloys with Cr or Fe (CrPt₃, FePt, FePt₃ and Fe₃Pt) lay about as far below."], "values": {"formation_energy_eV_per_atom": -0.169, "energy_above_hull_meV_per_atom": 38, "cohesive_energy_eV_per_atom": 4.16, "band_gap_eV": 0.0, "states_at_fermi_level_per_eV_per_atom": 0.91, "unenhanced_sommerfeld_coefficient_mJ_per_K2_per_mol_of_atoms": 2.15, "density_g_per_cm3": 6.74, "volume_Å3_per_atom": 27.96, "magnetic_order": "none", "dimensions_of_bonding": 3, "is_polar": false, "nearest_neighbours_Å": {"La–Co": 2.47, "Co–Ga": 2.76, "La–Ga": 3.11}, "neighbours": {"La1": "2 Co at 2.47 and 3.38 Å, 2 Ga at 3.11 and 3.55 Å and 8 La at 3.62 to 3.74 Å", "La2": "3 Co (1 at 2.59 and 2 at 3.43 Å), 1 Ga at 3.38 Å and 10 La at 3.46 to 3.97 Å", "La3": "3 Co (1 at 2.96 and 2 at 3.01 Å), 2 Ga at 3.28 and 3.89 Å and 10 La at 3.47 to 3.97 Å", "Co1": "8 La (2 at 2.47, 2 at 2.96 and 4 at 3.43 Å) and 1 Ga at 2.76 Å", "Co2": "8 La (2 at 2.59, 4 at 3.01 and 2 at 3.38 Å, the nearest two 84° apart) and 1 Co at 3.22 Å", "Ga1": "12 La (4 at 3.38, 4 at 3.55 and 4 at 3.89 Å) [icosahedron]", "Ga2": "2 Co at 2.76 Å (180° apart) and 8 La (4 at 3.11 and 4 at 3.28 Å)"}, "lowest_mixture_of_other_formulas": [{"formula": "La8CoGa3", "space_group": "P6_3mc", "share_of_atoms": 0.444, "formation_energy_eV_per_atom": -0.391, "structure_is_by_analogy": true}, {"formula": "La4Co", "space_group": "I4_1/amd", "share_of_atoms": 0.309, "formation_energy_eV_per_atom": -0.05, "structure_is_from": "Alexandria"}, {"formula": "LaCo", "space_group": "P6_3/mmc", "share_of_atoms": 0.247, "formation_energy_eV_per_atom": -0.07, "structure_is_from": "our own calculations"}], "energy_above_that_mixture_meV_per_atom": 38}, "structure": {"cell": {"a": 9.28, "b": 10.3, "c": 10.533}, "sites": [["La", "8l", 0, 0.3029, 0.2239], ["La", "8m", 0.1868, 0, 0.1644], ["La", "8n", 0.2996, 0.3316, 0], ["Co", "4g", 0, 0.2324, 0], ["Co", "4i", 0, 0, 0.3471], ["Ga", "2b", 0, 0.5, 0.5], ["Ga", "2d", 0.5, 0, 0.5]], "relaxed_in": "r²SCAN", "before_relaxation": {"source": "a calculated one from the Alexandria database", "space_group": "Immm", "cell": {"a": 9.373, "b": 10.215, "c": 10.546}, "sites": [["La", "8l", 0, 0.3039, 0.2283], ["La", "8m", 0.1862, 0, 0.1638], ["La", "8n", 0.2971, 0.3303, 0], ["Co", "4g", 0, 0.2263, 0], ["Co", "4i", 0, 0, 0.3552], ["Ga", "2b", 0, 0.5, 0.5], ["Ga", "2d", 0.5, 0, 0.5]]}}, "notes_on_the_results": {"notes": ["No lower state came from starting with parallel or opposed spins. The first, coarse run had moments, which died in the relaxation."]}, "run_times": {"relaxation_and_ground_state": ["The learned potential PET-OMat, first guess at the structure, which DFT may not use (18 atoms): 8 s on 4 vCPUs (AMD EPYC).", "r²SCAN single point, 2 runs (18 atoms): 31 s (96 k-points, light settings) and 93 s (3×3×3 k-mesh, spin-polarised) on 4 vCPUs (AMD EPYC).", "r²SCAN single point, 11 runs: from 13 s (18 atoms, 128 k-points, light settings) to 2.2 min (36 atoms, 64 k-points, spin-polarised, light settings) on 16 vCPUs (AMD EPYC), summing to 11 min.", "r²SCAN relaxation, 2 runs (18 atoms, 96 k-points, spin-polarised, 7 steps): 90 s to 1.7 min each on 16 vCPUs (AMD EPYC).", "r²SCAN single point with band energies (18 atoms, 96 k-points, bands at 107 k-points): 47 s on 16 vCPUs (AMD EPYC).", "Together these used 4.0 vCPU-hours."]}}